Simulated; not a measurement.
{"formula": "AuIn", "space_group": "Pnma", "property": "plasma frequency and Fermi velocity", "method": {"name": "r²SCAN", "program": "The DFT code and BoltzTraP2 26.3.1", "known_error": "In our tests on 28 metals, its plasma frequencies missed the measured ones by 13% in the median and were mostly too high, most of all in the magnets Fe and FeSn, at 1.7 and 2.6 times the measured."}, "notes": ["BoltzTraP2 interpolated the bands from 3740 irreducible k-points. The sums over the Fermi surface are at 300 K, without spin–orbit coupling. The plasma frequency is Drude's, unscreened. All electrons are taken to have one mean free path λ, which isn't calculated. Correlations that make electrons heavier are left out."], "values": {"plasma_frequency_eV": 6.89, "rms_fermi_velocity_1e5_m_per_s": 11.5, "resistivity_times_mean_free_path_1e-16_ohm_m2": 12.5, "lowest_plasma_frequency_eV": 6.02, "highest_plasma_frequency_eV": 7.53, "resistivity_times_mean_free_path_along_best_axis_1e-16_ohm_m2": 10.7, "resistivity_times_mean_free_path_along_worst_axis_1e-16_ohm_m2": 15.4}, "structure": {"cell": {"a": 6.933, "b": 3.937, "c": 6.23}, "sites": [["Au", "4c", 0.0188, 0.25, 0.1751], ["In", "4c", 0.182, 0.25, 0.5922]], "relaxed_in": "r²SCAN", "starting_structure": "a calculated one from the Alexandria database"}, "ground_state": {"method": "r²SCAN", "program": "dft", "energy_above_hull_meV_per_atom": 16, "magnetic_order": "none"}, "notes_on_the_results": {"notes": ["The plasma frequency is 7.53 eV along a, 7.03 along b and 6.02 along c, with a root mean square of 6.89. On their own k-mesh, these sums have 0.29 states per eV and atom at the Fermi level.", "The resistivity times λ is 10.7 × 10⁻¹⁶ Ω m² along a, 12.3 along b and 15.4 along c, with a harmonic mean of 12.5.", "The remaining notes are on the crystal's structure and ground state.", "The crystal lies 16 meV per atom above another structure of this formula, one from our own calculations in space group Cmcm."]}, "run_times": {"this_property": ["r²SCAN single point with band energies (8 atoms, 280 k-points, bands at 90 k-points): 19 s on 4 vCPUs (AMD EPYC).", "r²SCAN single point with band energies, 10 runs (8 atoms, 280 k-points): from 9 s (bands at 320 k-points) to 19 s (bands at 1,247 k-points) on 16 vCPUs, summing to 2.5 min.", "BoltzTraP2, band interpolation and Boltzmann transport, 4 runs (8 atoms, 6 bands): from 11 s (90 irreducible k-points) to 18 s (1,400 irreducible k-points) on 4 vCPUs (Intel Xeon), summing to 52 s.", "BoltzTraP2, band interpolation and Boltzmann transport (8 atoms, 6 bands, 3,740 irreducible k-points): 70 s on 32 vCPUs (AMD EPYC).", "Together these used 81 vCPU-minutes."]}}